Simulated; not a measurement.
{"formula": "Sr3CaSi8", "space_group": "R32", "property": "relaxed structure and formation energy", "method": {"name": "r²SCAN", "program": "dft", "known_error": "On alloys and other crystals with few anions or none in our tests, it missed measured formation enthalpies by 0.05 eV per atom and volumes by 1.5% on average. Its competing phases and elements may have used any of our builds. Put on one zero, their energies agreed within 0.13 meV per atom in nine of ten, but about one magnetic run in fifty ended in another state."}, "notes": ["A learned potential took the relaxation's first steps, and DFT finished it. No distortion of lower symmetry was looked for, except any that an order of spins or orbitals brings, so the crystal may be unstable against one.", "The hull is built from a list of measured and predicted phases of these elements, in the same method. Most of those were relaxed by a learned potential and then loosely by DFT, which in a few left the potential's cell as it was.", "A label such as Si1 counts that element's sites, in the structure's order.", "The formation energy is relative to fcc Sr (ferromagnetic in r²SCAN, unlike the real metal; the moments lower that metal by about 8 meV per Sr atom), fcc Ca and diamond Si.", "Our list of phases has no other structure of this formula, so none was compared.", "The relaxed crystal is itself among the listed phases, one from the Materials Project."], "caution": "Some of these results are doubtful; see the notes after them.", "values": {"formation_energy_eV_per_atom": -0.411, "energy_above_hull_meV_per_atom": 15, "cohesive_energy_eV_per_atom": 4.14, "band_gap_eV": 0.0, "states_at_fermi_level_per_eV_per_atom": 0.15, "unenhanced_sommerfeld_coefficient_mJ_per_K2_per_mol_of_atoms": 0.34, "density_g_per_cm3": 3.2, "volume_Å3_per_atom": 22.85, "magnetic_order": "none", "dimensions_of_bonding": 3, "is_polar": false, "nearest_neighbours_Å": {"Si–Si": 2.37, "Ca–Si": 3.2, "Sr–Si": 3.22}, "neighbours": {"Sr": "8 Si at 3.22 to 3.36 Å, 2 Ca at 3.97 Å and 4 Sr (2 at 3.97 and 2 at 3.99 Å) [6 more Si at 3.78 to 3.83 Å]", "Ca": "8 Si (6 at 3.20 and 2 at 3.31 Å) and 6 Sr at 3.97 Å [6 more Si at 3.83 Å]", "Si1": "3 Si at 2.39 Å, 3 Sr at 3.28 Å and 1 Ca at 3.31 Å [3 more Sr at 3.78 Å]", "Si2": "3 Si (2 at 2.37 and 1 at 2.39 Å), 1 Ca at 3.20 Å and 3 Sr (1 at 3.22, 1 at 3.24 and 1 at 3.36 Å) [2 more Sr at 3.79 to 3.83 Å]"}, "lowest_mixture_of_other_formulas": [{"formula": "SrSi2", "space_group": "P4_132", "share_of_atoms": 0.75, "formation_energy_eV_per_atom": -0.424, "structure_is_from": "the Materials Project"}, {"formula": "CaSi2", "space_group": "R-3m", "share_of_atoms": 0.25, "formation_energy_eV_per_atom": -0.431, "structure_is_from": "the Materials Project"}], "energy_above_that_mixture_meV_per_atom": 15}, "structure": {"cell": {"a": 9.167, "c": 11.303}, "sites": [["Sr", "9d", 0.2503, 0, 0], ["Ca", "3b", 0, 0, 0.5], ["Si", "6c", 0, 0, 0.2069], ["Si", "18f", 0.0486, 0.6009, 0.9008]], "relaxed_in": "r²SCAN", "before_relaxation": {"source": "a calculated one from the Materials Project", "space_group": "R32", "cell": {"a": 9.184, "c": 11.35}, "sites": [["Sr", "9d", 0.2511, 0, 0], ["Ca", "3b", 0, 0, 0.5], ["Si", "6c", 0, 0, 0.2049], ["Si", "18f", 0.048, 0.6006, 0.9006]]}}, "notes_on_the_results": {"notes": ["The states at the Fermi level are averaged over about 0.1 eV. Its bands overlap so little that this average may be what gives it most of them, so they and the Sommerfeld coefficient are only rough.", "No moments survive from a start with parallel spins.", "It has no gap, as the valence and conduction bands overlap, by at least 0.06 eV.", "Its bands, in r²SCAN, touch or overlap only slightly, and that functional can close a real gap."]}, "run_times": {"relaxation_and_ground_state": ["The learned potential PET-MAD, first guess at the structure, which DFT may not use (12 atoms): 10 s on 4 vCPUs (AMD EPYC).", "r²SCAN single point, 3 runs (12 atoms): from 9 s (128 k-points, light settings) to 20 s (128 k-points, spin-polarised, light settings) on 4 vCPUs (AMD EPYC), summing to 40 s.", "r²SCAN single point (12 atoms, 500 k-points): 7 s on 16 vCPUs (AMD EPYC).", "r²SCAN relaxation (12 atoms, 80 k-points, 5 steps): 17 s on 4 vCPUs (AMD EPYC).", "r²SCAN relaxation (12 atoms, 128 k-points, 3 steps): 7 s on 16 vCPUs (AMD EPYC).", "r²SCAN single point with band energies, 2 runs (12 atoms, 196 k-points): 11 s (bands at 102 k-points) and 19 s (bands at 305 k-points) on 16 vCPUs (AMD EPYC).", "r²SCAN single point with band energies, 2 runs (12 atoms, 196 k-points): 24 s (bands at 35 k-points) and 28 s (bands at 31 k-points) on 4 vCPUs (AMD EPYC).", "Together these used 20 vCPU-minutes."]}}